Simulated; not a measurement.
{"formula": "Au2S", "space_group": "Cmcm", "property": "orbital make-up of the electronic states", "method": {"name": "r²SCAN, with Löwdin's projections of the states", "program": "our DFT code", "known_error": "In our tests on 61 crystals, our DFT code and VASP agreed within 0.05 eV on a centre and 1 point on a share nine times in ten, but another choice of orbitals often changes a share by 10 to 60% of itself, and typically moves a centre by 0.1 eV, or by 0.3 for an early metal's d and 0.7 for a metal's p."}, "notes": ["Our DFT code projects the states on free atoms' orbitals, made orthogonal by Löwdin's method, and our own script averages over energy, so counts and shares are approximate.", "A shell's centre is the mean energy of the middle 80% of its filled states, over all its element's atoms, and its marks are the means around their 10% and 90% points. Its count includes its share of the bonds, so a formally empty shell has one too.", "Energies are from the valence-band top, and states are counted down to −12 eV, or −17 for S 3p. A shell may have gaps between its marks, so its centre is a mean and needn't be a level. Weight in a distant band can pull a mark far out, and the centre too.", "The shares of the highest filled and the lowest empty state are means over any states that are degenerate with them. Those within 0.3 eV can differ, since a flatter band nearby can outweigh that state.", "These states are calculated without spin–orbit coupling, which would split Au 5d."], "caution": "Some of these results are doubtful; see the notes after them.", "values": {"filled_shells": {"Au 5d": {"electrons_per_atom": 9.6, "centre_eV": -3.72, "lower_mark_eV": -5.8, "upper_mark_eV": -2.1}, "S 3p": {"electrons_per_atom": 4.6, "centre_eV": -4.79, "lower_mark_eV": -7.4, "upper_mark_eV": -1.4}}, "shares_within_0.3_eV_of_the_valence_band_top_percent": {"Au 5d": 47, "S 3p": 33, "the rest": 20}, "shares_within_0.3_eV_of_the_conduction_band_bottom_percent": {"Au 5d": 21, "S 3p": 13, "the rest": 66}, "shares_of_the_highest_filled_state_percent": {"Au 5d": 46, "S 3p": 32, "the rest": 22}, "shares_of_the_lowest_empty_state_percent": {"Au 5d": 21, "S 3p": 11, "the rest": 68}}, "structure": {"cell": {"a": 4.496, "b": 8.749, "c": 7.28}, "sites": [["Au", "4a", 0, 0, 0], ["Au", "4c", 0, 0.2606, 0.25], ["S", "4c", 0, 0.8361, 0.25]], "relaxed_in": "r²SCAN", "starting_structure": "a calculated one from the Alexandria database"}, "ground_state": {"method": "r²SCAN", "program": "our DFT code", "energy_above_hull_meV_per_atom": 78, "magnetic_order": "none"}, "notes_on_the_results": {"notes": ["The rest of the states lies in shells that aren't named, such as most elements' outer s, or in no orbital, as between the atoms. At the conduction-band bottom it is so large that the named shells are a poor description. Most metals' empty p shells aren't projected on, so their neighbours' counts and shares take in part of that weight.", "The remaining notes are on the crystal's structure and ground state.", "The crystal lies 78 meV per atom above another structure of this formula, a measured one (COD 1510461) in space group Pn-3m.", "In r²SCAN, a gap as narrow as this crystal's is often half the real one, or less."]}, "run_times": {"this_property": ["Our DFT code, r²SCAN single point with density of states (6 atoms, 256 k-points, 1,568-point k-mesh for the density of states): 17 s on 16 vCPUs (Intel Xeon)."]}}